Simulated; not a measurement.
{"material": "amorphous Ti₅₄Ba₂₄Nb₂₂ oxide", "family": "optical oxide films and glasses", "design": {"base": "Ti", "second": "Nb", "second_percent": 22, "third": "Ba", "third_percent": 24, "fourth": null, "fourth_percent": 0}, "nominal_atomic_percent": {"Ba": 8.36, "Nb": 7.67, "O": 65.16, "Ti": 18.82}, "method": "One cell of this glass, which learned potentials quenched from the melt and DFT then relaxed. One cell's values scatter about the glass's. Springs kept the hot anions from pairing. So fast a quench leaves more disorder than a real glass has, and the composition may really crystallise or unmix. VASP then calculated the cells in r²SCAN+rVV10 at one k-point, without spin. A cell counts as relaxed if no force is over 0.15 eV/Å. A learned potential proposes how the ions follow a strain or a field, and directions in which it slides are pinned. That can leave one cell's modulus a fifth too high. The moduli are Voigt's averages, an upper bound. Neighbours are counted within 1.32 times the cation's usual distance to its three nearest anions, and their means are over the cations. The mean bond length averages each kind of bond's median. The formation energy is from the elements' crystals and molecules, whose runs had their own cutoff and k-meshes, with no correction. The electrons' responses are plain r²SCAN's. The spectrum is of independent electrons on a finer mesh, with the empty bands raised by HSE06's shift. Tauc's line is fitted where α is 30,000 to 200,000 per cm, and no gap is given where it ends well below the cells' lowest transitions. The index is at 633 nm, from ε∞ in a finite field, with that spectrum's dispersion.", "check_against_measurements": {"summary": "Against measurements on dense films and bulk glasses of oxides and oxynitrides, this method's mean error, and its root-mean-square error in a change, were: density 1% low and 5% (45 cases); Young's modulus 18% low and 21% (29 cases); index 1% high and 3% (34 cases); dielectric constant κ 3% low and 37% (76 cases); Tauc gap 13% low and 23% (31 cases, and 1 with no value). Over amorphous materials of all sorts, they were 1% high and 2% for 50 bond lengths, and 1% high and 13% for 53 coordination numbers. No formation energy or thermal conductivity was compared.", "properties": {"density": {"bar": "met", "least_change_taken_as_resolved": "12%"}, "Young's modulus": {"bar": "missed, with an error in a change of 21% (23% among films), against a bar of 11% and 64% for predicting no change", "least_change_taken_as_resolved": "26%"}, "refractive index": {"bar": "missed, with an error in a change of 4.1% among films, against a bar of 3.5% and 19% for predicting no change", "least_change_taken_as_resolved": "7%"}, "dielectric constant κ": {"bar": "missed, with an error in a change of 37% (45% among films), against a bar of 15% and 90% for predicting no change", "least_change_taken_as_resolved": "57%"}, "Tauc gap": {"bar": "missed, with an error in a change of 23%, against a bar of 9% and 39% for predicting no change", "least_change_taken_as_resolved": "26%"}, "mean bond length": {"bar": "missed, with an error in a change of 2.7% among films, against a bar of 2% and 22% for predicting no change", "least_change_taken_as_resolved": "4%"}, "mean coordination number": {"bar": "missed, with an error in a change of 13% (15% among films), against a bar of 10% and 69% for predicting no change", "least_change_taken_as_resolved": "17%"}}}, "atoms_in_the_cell": {"Ba": 9, "Nb": 8, "O": 67, "Ti": 19}, "density_g_per_cm3": 4.467, "youngs_modulus_gpa": 70.914, "mean_coordination": 6.194, "mean_bond_length_angstrom": 2.22, "formation_energy_ev_per_atom": -3.246, "static_dielectric_constant": 20.784, "refractive_index": 2.113, "tauc_gap_ev": 4.376, "bulk_modulus_gpa": 71.201, "shear_modulus_gpa": 26.579, "electronic_dielectric_constant": 4.254, "hse06_gap_between_levels_at_gamma_ev": 4.226, "failures": [], "structure_from_the_learned_potential": {"cubic_cell_side_angstrom": 11.388, "positions_angstrom": {"Ba": [[5.678, 6.412, 5.973], [10.013, 9.213, 3.29], [4.694, 0.593, 2.286], [3.269, 7.934, 3.291], [0.922, 1.279, 3.527], [3.828, 6.693, 9.909], [6.009, 4.105, 0.537], [10.277, 9.775, 10.307], [1.474, 3.824, 6.647]], "Nb": [[2.997, 9.904, 7.006], [7.065, 0.855, 10.652], [7.659, 6.761, 9.232], [3.379, 10.378, 9.996], [3.483, 4.108, 3.416], [6.808, 7.597, 2.515], [11.189, 0.109, 6.829], [9.238, 3.51, 5.528]], "O": [[1.521, 10.401, 10.454], [3.788, 5.571, 4.428], [5.281, 3.376, 3.15], [2.798, 6.17, 7.39], [0.154, 4.839, 8.715], [0.911, 0.427, 0.987], [5.24, 9.089, 9.91], [7.623, 4.752, 4.86], [7.795, 2.369, 6.22], [3.31, 2.603, 4.853], [3.331, 3.818, 10.577], [7.253, 1.831, 1.002], [9.73, 3.499, 10.214], [0.644, 7.076, 2.82], [9.96, 5.007, 6.511], [2.285, 8.572, 5.822], [0.381, 4.93, 1.411], [2.379, 10.402, 2.771], [9.372, 0.291, 7.74], [7.919, 8.36, 10.299], [6.798, 7.801, 7.928], [2.79, 2.725, 1.801], [3.367, 2.411, 7.696], [10.808, 7.325, 11.09], [8.976, 0.108, 2.753], [2.926, 1.057, 10.065], [1.535, 6.063, 10.796], [8.079, 2.802, 3.578], [9.888, 2.839, 7.643], [7.763, 8.905, 1.545], [5.854, 8.178, 3.935], [10.07, 4.786, 3.893], [5.665, 1.327, 4.795], [3.41, 0.008, 5.907], [0.458, 7.605, 8.245], [7.666, 2.097, 8.994], [6.987, 10.979, 9.093], [10.354, 2.361, 1.686], [3.235, 5.206, 1.779], [5.315, 3.927, 8.903], [2.367, 8.134, 0.813], [2.852, 8.93, 8.802], [6.42, 10.802, 0.332], [0.749, 6.203, 5.382], [4.688, 8.853, 6.827], [5.513, 7.854, 1.034], [5.403, 1.792, 10.49], [5.556, 3.699, 6.14], [7.696, 4.905, 8.076], [1.495, 4.088, 3.818], [1.162, 10.395, 7.548], [6.443, 6.068, 10.343], [4.324, 10.884, 8.32], [3.717, 10.39, 0.439], [0.884, 1.424, 6.355], [6.865, 10.475, 6.696], [9.533, 6.323, 9.199], [5.769, 1.548, 7.491], [6.622, 5.684, 2.437], [11.314, 0.996, 9.392], [8.995, 0.727, 10.691], [0.135, 9.153, 1.258], [0.827, 2.927, 11.203], [8.564, 6.995, 3.311], [8.904, 4.588, 1.376], [10.87, 10.704, 5.248], [10.454, 2.397, 4.924]], "Ti": [[0.147, 6.458, 9.604], [8.35, 5.181, 3.133], [0.807, 7.202, 0.925], [7.45, 0.578, 7.471], [4.049, 2.579, 9.406], [5.866, 9.579, 8.023], [1.52, 7.15, 6.767], [10.43, 3.819, 0.66], [9.766, 4.604, 8.274], [1.759, 10.048, 1.131], [6.435, 2.935, 4.624], [6.51, 9.004, 11.373], [8.698, 1.677, 2.206], [1.182, 1.144, 10.748], [2.165, 4.016, 0.676], [0.352, 5.479, 3.693], [6.544, 3.352, 7.752], [9.655, 1.877, 9.285], [4.248, 1.666, 6.153]]}}, "structure_relaxed_by_dft": {"cubic_cell_side_angstrom": 11.376, "positions_angstrom": {"Ba": [[5.672, 6.392, 5.981], [9.98, 9.215, 3.313], [4.707, 0.594, 2.291], [3.239, 7.915, 3.305], [0.964, 1.276, 3.546], [3.817, 6.69, 9.896], [5.98, 4.092, 0.531], [10.289, 9.763, 10.248], [1.505, 3.853, 6.625]], "Nb": [[2.981, 9.899, 7.011], [7.056, 0.85, 10.631], [7.65, 6.743, 9.219], [3.404, 10.373, 9.991], [3.473, 4.097, 3.403], [6.788, 7.569, 2.516], [11.194, 0.157, 6.829], [9.238, 3.48, 5.545]], "O": [[1.522, 10.408, 10.455], [3.786, 5.543, 4.443], [5.269, 3.358, 3.143], [2.795, 6.19, 7.386], [0.166, 4.839, 8.691], [0.935, 0.452, 0.993], [5.228, 9.087, 9.903], [7.618, 4.725, 4.866], [7.771, 2.344, 6.21], [3.308, 2.582, 4.831], [3.339, 3.828, 10.578], [7.252, 1.827, 0.99], [9.728, 3.482, 10.206], [0.621, 7.068, 2.807], [9.954, 5.031, 6.489], [2.25, 8.575, 5.82], [0.383, 4.89, 1.422], [2.392, 10.393, 2.775], [9.353, 0.317, 7.726], [7.923, 8.351, 10.281], [6.796, 7.79, 7.919], [2.787, 2.728, 1.801], [3.372, 2.438, 7.686], [10.783, 7.326, 11.075], [8.922, 0.104, 2.749], [2.925, 1.061, 10.041], [1.522, 6.057, 10.789], [8.071, 2.796, 3.577], [9.849, 2.862, 7.597], [7.758, 8.878, 1.543], [5.831, 8.158, 3.934], [10.056, 4.757, 3.9], [5.665, 1.316, 4.806], [3.41, 0.007, 5.919], [0.442, 7.618, 8.242], [7.656, 2.103, 8.982], [6.975, 10.965, 9.069], [10.358, 2.324, 1.68], [3.209, 5.217, 1.789], [5.316, 3.923, 8.903], [2.363, 8.141, 0.808], [2.839, 8.941, 8.817], [6.424, 10.781, 0.313], [0.751, 6.204, 5.364], [4.662, 8.835, 6.849], [5.506, 7.821, 1.034], [5.394, 1.781, 10.481], [5.543, 3.679, 6.138], [7.69, 4.894, 8.074], [1.485, 4.081, 3.822], [1.158, 10.406, 7.561], [6.428, 6.07, 10.339], [4.328, 10.888, 8.318], [3.725, 10.398, 0.452], [0.929, 1.451, 6.359], [6.869, 10.444, 6.671], [9.526, 6.308, 9.199], [5.759, 1.542, 7.499], [6.607, 5.654, 2.444], [11.306, 1.018, 9.344], [8.994, 0.718, 10.651], [0.136, 9.156, 1.253], [0.833, 2.924, 11.174], [8.553, 6.975, 3.293], [8.886, 4.543, 1.38], [10.892, 10.728, 5.25], [10.443, 2.366, 4.92]], "Ti": [[0.143, 6.451, 9.594], [8.332, 5.158, 3.13], [0.796, 7.227, 0.923], [7.44, 0.565, 7.436], [4.04, 2.581, 9.392], [5.865, 9.565, 8.019], [1.498, 7.156, 6.758], [10.424, 3.795, 0.662], [9.762, 4.626, 8.236], [1.765, 10.058, 1.129], [6.429, 2.93, 4.618], [6.522, 8.972, 11.367], [8.691, 1.684, 2.201], [1.184, 1.13, 10.719], [2.15, 4.014, 0.667], [0.337, 5.468, 3.685], [6.542, 3.337, 7.751], [9.636, 1.879, 9.267], [4.249, 1.667, 6.143]]}}, "run_times": ["melt and quench on the learned potential PET-MAD-S 1.6 (with VASP's single points, to correct its pressure), 6 runs (99 to 103 atoms): 7,675 to 8,806 s each on 4 vCPUs (AMD EPYC).", "r²SCAN+rVV10 relaxation in VASP, 6 runs (99 to 103 atoms): 1,124 to 5,695 s each on 16 vCPUs (AMD EPYC, Intel Xeon).", "r²SCAN response to a field in VASP, 4 runs (101 to 103 atoms): 1,573 to 2,948 s each on 16 vCPUs (AMD EPYC, Intel Xeon).", "r²SCAN+rVV10 force constants in VASP, 4 runs (101 to 103 atoms): 1,038 to 1,756 s each on 16 vCPUs (AMD EPYC, Intel Xeon).", "r²SCAN+rVV10 elastic constants in VASP, 6 runs (99 to 103 atoms): 1,138 to 4,080 s each on 16 vCPUs (AMD EPYC, Intel Xeon).", "HSE06 levels in VASP, 4 runs (101 to 103 atoms): 386 to 658 s each on 16 vCPUs (AMD EPYC, Intel Xeon).", "r²SCAN optical spectrum in VASP, 4 runs (101 to 103 atoms): 918 to 1,834 s each on 16 vCPUs (AMD EPYC, Intel Xeon)."]}